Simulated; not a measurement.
{"formula": "Ba2Ca4Bi3F2", "space_group": "I4/mmm", "property": "electric field gradients and quadrupole couplings", "method": {"name": "r²SCAN+rVV10", "program": "dft", "known_error": "In our tests on 74 crystals, none a known magnet or with a U, 83 quadrupole couplings lay typically 10% from the measured ones, but small ones can be far off, and in four salts with nearly degenerate d orbitals Fe's Mössbauer splittings were mostly 1.6 to 3 times too large."}, "notes": ["The gradients are for atoms at rest. Vzz is the tensor's principal value of largest size. A coupling is the size of eQVzz/h, for the isotope's tabulated quadrupole moment Q (Stone, IAEA, INDC(NDS)-0833, 2021, and for Bi arXiv:2503.19488). A site's number counts its element's sites in the structure's order. The gradients are calculated with harder PAW data than usual, which can change the gradients at elements other than Bi by about a tenth.", "Spin–orbit coupling is left out, which can move the gradients at and beside Bi. In our tests it moved some heavy elements' by next to nothing, and Bi's in Bi₂Se₃ by over half.", "The gradients are those of the magnetic state, whose order, uneven filling of the orbitals or slight distortion can give a site a gradient or an asymmetry that the structure's symmetry forbids. Where it makes a site's atoms differ, the largest is given. An NQR line leaves out the hyperfine field of that order, which would split it.", "The remaining notes are on the crystal's structure and ground state.", "r²SCAN+rVV10 can give a metal moments that are too large, or that the real one lacks, and can choose the wrong order."], "caution": "Some of these results are doubtful; see the notes after them.", "values": {"sites": {"Ba": {"Vzz_1e21_V_per_m2": 6.46, "asymmetry": 0.0, "isotope": "137Ba", "quadrupole_coupling_size_MHz": 36.8, "highest_NQR_line_MHz": 18.4}, "Ca": {"Vzz_1e21_V_per_m2": 1.84, "asymmetry": 0.18, "isotope": "43Ca", "quadrupole_coupling_size_MHz": 1.82, "highest_NQR_line_MHz": 0.388}, "Bi1": {"Vzz_1e21_V_per_m2": -5.46, "asymmetry": 0.0, "Vzz_axis": "along c", "isotope": "209Bi", "quadrupole_coupling_size_MHz": 55.7, "highest_NQR_line_MHz": 9.29}, "Bi2": {"Vzz_1e21_V_per_m2": 3.12, "asymmetry": 0.0, "Vzz_axis": "along c (towards a neighbouring Ba)", "isotope": "209Bi", "quadrupole_coupling_size_MHz": 31.8, "highest_NQR_line_MHz": 5.3}, "F": {"Vzz_1e21_V_per_m2": -2.94, "asymmetry": 0.0}}}, "structure": {"cell": {"a": 4.904, "c": 26.934}, "sites": [["Ba", "4e", 0, 0, 0.299], ["Ca", "8g", 0, 0.5, 0.0796], ["Bi", "2a", 0, 0, 0], ["Bi", "4e", 0, 0, 0.1619], ["F", "4e", 0, 0, 0.4158]], "relaxed_in": "r²SCAN+rVV10", "starting_structure": "a calculated one from the Alexandria database"}, "ground_state": {"method": "r²SCAN+rVV10", "program": "dft", "energy_above_hull_meV_per_atom": 54, "magnetic_order": "ferromagnetic", "kind_of_order_is_decided_in_this_method": false}, "notes_on_the_results": {"notes": ["By Löwdin's projections, Bi1's p orbital along the axis of Vzz holds 1.40 electrons, and the two across it 1.45 each on average; Bi2's p orbital along the axis of Vzz holds 1.35 electrons, and the two across it 1.34 each on average. These counts move charge from anions to cations, so they compare only between sites with like neighbours, and to about 0.03 electron. In our tests an imbalance of under 0.2 electron followed the gradient poorly.", "At Ba, Ca and F, a coarser mesh of k-points may change the gradient by up to a quarter, or by 0.04 × 10²¹ V/m² where it is small.", "The remaining notes are on the crystal's structure and ground state.", "The magnetic order is undecided, since a rougher run with opposed spins, which are slight within the atomic spheres, ended near or below parallel spins and wasn't followed up."]}, "run_times": {"this_property": ["r²SCAN+rVV10 single point with electric field gradients, 2 runs (11 atoms, spin-polarised, 800 eV cutoff): 78 s (288 k-points) and 2.1 min (675 k-points) on 16 vCPUs (AMD EPYC).", "r²SCAN+rVV10 single point (11 atoms, 288 k-points, spin-polarised): 37 s on 16 vCPUs (AMD EPYC).", "Together these used 64 vCPU-minutes."]}}